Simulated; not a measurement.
{"formula": "ScPtIn5", "space_group": "P4/mmm", "property": "electric field gradients and quadrupole couplings", "method": {"name": "r²SCAN", "program": "dft", "known_error": "These runs use's own PAW data, which differ from the ground state's."}, "notes": ["The gradients are for atoms at rest. Vzz is the tensor's principal value of largest size. A coupling is the size of eQVzz/h, for the isotope's tabulated quadrupole moment Q (Stone, IAEA, INDC(NDS)-0833, 2021). A site's number counts its element's sites in the structure's order.", "Spin–orbit coupling is left out, which can move the gradients at and beside Pt and In. In our tests it moved some heavy elements' by next to nothing, and Bi's in Bi₂Se₃ by over half.", "At Sc, In1 and In2, a coarser mesh of k-points may change the gradient by up to a quarter, or by 0.04 × 10²¹ V/m² where it is small.", "We haven't compared a gradient at Pt with measurement, so the known error doesn't cover it."], "caution": "Some of these results are doubtful; see the notes after them.", "values": {"sites": {"Sc": {"Vzz_1e21_V_per_m2": -0.27, "asymmetry": 0.0, "isotope": "45Sc", "quadrupole_coupling_size_MHz": 1.46, "highest_NQR_line_MHz": 0.312}, "Pt": {"Vzz_1e21_V_per_m2": 3.93, "asymmetry": 0.0, "Vzz_axis": "along c"}, "In1": {"Vzz_1e21_V_per_m2": 5.2, "asymmetry": 0.0, "isotope": "115In", "quadrupole_coupling_size_MHz": 97.0, "highest_NQR_line_MHz": 16.2}, "In2": {"Vzz_1e21_V_per_m2": 17.9, "asymmetry": 0.34, "isotope": "115In", "quadrupole_coupling_size_MHz": 333, "highest_NQR_line_MHz": 55.0}}}, "structure": {"cell": {"a": 4.633, "c": 7.291}, "sites": [["Sc", "1a", 0, 0, 0], ["Pt", "1b", 0, 0, 0.5], ["In", "1c", 0.5, 0.5, 0], ["In", "4i", 0, 0.5, 0.2901]], "relaxed_in": "r²SCAN", "starting_structure": "a calculated one from the Alexandria database"}, "ground_state": {"method": "r²SCAN", "program": "dft", "energy_above_hull_meV_per_atom": 29, "magnetic_order": "none"}, "notes_on_the_results": {"notes": ["At Pt, a coarser mesh of k-points changes the gradient by 5%.", "By Löwdin's projections in the DFT code, Pt's d orbitals hold 9.08 electrons, and dxy + dx²−y² − (dxz + dyz)/2 − dz² is −0.03, with z along the axis of Vzz. These counts move charge from anions to cations, so they compare only between sites with like neighbours, and to about 0.03 electron. A positive imbalance makes Vzz more positive, but uneven p orbitals, which aren't counted, often outweigh it.", "The gradient at Pt is what is left of large parts that cancel."]}, "run_times": {"this_property": ["r²SCAN single point with electric field gradients (7 atoms, 2,592 k-points): 68 s on 4 vCPUs (Intel Xeon).", "r²SCAN single point with electric field gradients on a coarser k-mesh as a check (7 atoms, 1,210 k-points): 19 s on 4 vCPUs (Intel Xeon).", "r²SCAN single point (7 atoms, 576 k-points): 13 s on 4 vCPUs (AMD EPYC).", "Together these used 6.7 vCPU-minutes."]}}